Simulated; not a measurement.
{"formula": "AgBiS2", "space_group": "R-3m", "property": "lattice thermal conductivity", "of": {"temperature_K": 300}, "method": {"name": "harmonic phonons by finite displacements in r²SCAN+rVV10", "program": "Our DFT code for the forces and phonopy 4.13 for the interpolation, with our own scripts for the force constants and sums", "known_error": "In our tests of r²SCAN, 11 of 136 crystals with a measured structure had an imaginary mode, and in 7 crystals whose lowest mode was at 20i to 73i cm⁻¹, VASP's lay within 9 cm⁻¹ of it."}, "notes": ["Wavevectors q are in the reciprocal axes of the conventional cell.", "The vibrations are calculated without spin–orbit coupling, which can shift them with such heavy atoms.", "The remaining notes are on the crystal's structure and ground state.", "A crystal with this formula and space group has been made, but this one began from another, predicted structure, and needn't have the same arrangement of atoms.", "r²SCAN+rVV10 puts Cu's and Ag's filled d levels too high, so such a compound's gap is typically 0.6 to 1.1 eV too narrow, and can close.", "With spin–orbit coupling a gap in r²SCAN+rVV10 is usually too narrow, so it needn't be nearer the real one than the gap without."], "values": {"conductivity_W_per_m_K": null}, "structure": {"cell": {"a": 4.104, "c": 23.031}, "sites": [["Ag", "3a", 0, 0, 0], ["Bi", "3b", 0, 0, 0.5], ["S", "6c", 0, 0, 0.1012]], "relaxed_in": "r²SCAN+rVV10", "starting_structure": "a calculated one from the Alexandria database"}, "ground_state": {"method": "r²SCAN+rVV10", "program": "our DFT code", "energy_above_hull_meV_per_atom": 101, "magnetic_order": "none"}, "notes_on_the_results": {"notes": ["No conductivity was calculated, since the Boltzmann equation needs every phonon to be real.", "There are imaginary modes at 3 of the 8 wavevectors that were calculated. The lowest calculated mode is 23i cm⁻¹ at q = (0, 1/2, 1). It has 95% of its kinetic energy on Ag, and moves the atoms mostly perpendicular to c. Ag moves furthest. So the crystal would probably distort at 0 K, unless zero-point motion prevents it. Heat can make such a structure stable, which harmonic phonons can't show.", "The remaining notes are on the crystal's structure and ground state.", "The crystal lies 101 meV per atom above another structure of this formula, one from our own calculations in space group P3_121."]}, "run_times": {"this_property": ["Our DFT code, r²SCAN+rVV10 single point, 7 runs (4 atoms, 256 k-points): 10 to 24 s each on 4 vCPUs, summing to 1.8 min.", "Our DFT code, r²SCAN+rVV10 single point, 27 runs: from 10 s (8 atoms, 128 k-points) to 35 s (16 atoms, 64 k-points) on 16 vCPUs (Intel Xeon), summing to 9.1 min.", "Our DFT code, r²SCAN DFPT permittivity and Born charges with their ground state (4 atoms, 196 k-points, 784-point k-mesh for the density and further k-points of its own for the field's response): 65 s on 4 vCPUs (Intel Xeon).", "phonopy, phonon spectrum and thermal properties from given force constants (4 atoms): 2 s on 4 vCPUs (AMD EPYC).", "phonopy, phonon density of states from given force constants (4 atoms): 1 s on 4 vCPUs (AMD EPYC).", "Together these used 2.6 vCPU-hours."]}}